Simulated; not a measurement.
{"formula": "Ba3In6Sn5", "space_group": "Pmmn", "property": "Bader charges", "method": {"name": "r²SCAN, with Bader's analysis of the density", "program": "our DFT code", "known_error": "In our tests on over 100 crystals, our DFT code's and VASP's mean charges of an element differed by 0.01 e in the median, and by about 0.3 e at most, in perchlorates, where our DFT code's match a calculation with all the electrons."}, "notes": ["Sites are numbered by element in the order of the structure's list, and are given only where an element's atoms differ by 0.05 e or more.", "A Bader charge is not an oxidation state: in a salt it's usually smaller, and in an alloy it also counts how the atoms share the space.", "Our own script averages the atoms' charges, and gives any maximum of the density on a bond between two like atoms of a non-metal or metalloid to those atoms.", "Electrons between the atoms, as in an electride, count as an atom's unless the density has a maximum there.", "The values leave out spin–orbit coupling.", "The remaining notes are on the crystal's structure and ground state.", "r²SCAN puts grey tin, the reference for Sn, about 0.1 eV per atom too far below white tin, the metal (against the real difference in Mehl et al., arXiv:2010.07168). So a metal's formation energy can be about 0.1 eV too high for each Sn atom, as our fit to measured intermetallics also finds, with a wide scatter. That changes its energy above the hull only where elemental Sn is a competing phase."], "caution": "The crystal's structure or ground state is in some doubt; see the notes after the results.", "structure": {"origin_choice": 2, "cell": {"a": 4.877, "b": 15.492, "c": 11.776}, "sites": [["Ba", "2a", 0.25, 0.25, 0.2479], ["Ba", "4e", 0.25, 0.5853, 0.2481], ["In", "2b", 0.25, 0.75, 0.0229], ["In", "2b", 0.25, 0.75, 0.5042], ["In", "4e", 0.25, 0.0893, 0.5063], ["In", "4e", 0.25, 0.5769, 0.8834], ["Sn", "2a", 0.25, 0.25, 0.65], ["Sn", "4e", 0.25, 0.1093, 0.9809], ["Sn", "4e", 0.25, 0.5801, 0.6353]], "relaxed_in": "r²SCAN", "starting_structure": "a calculated one from the Alexandria database"}, "values": {"mean_charges_e": {"Ba": 1.27, "In": -0.15, "Sn": -0.59}, "charges_of_unlike_sites_e": {"In1": -0.3, "In2": -0.11, "In3": -0.05, "In4": -0.18, "Sn1": -0.62, "Sn2": -0.49, "Sn3": -0.66}, "mean_basin_volumes_Å3": {"Ba": 30.1, "In": 29.5, "Sn": 35.4}}, "ground_state": {"method": "r²SCAN", "program": "our DFT code", "energy_above_hull_meV_per_atom": 49, "magnetic_order": "none"}, "notes_on_the_results": {"notes": ["The remaining notes are on the crystal's structure and ground state.", "The crystal's relaxation moved far from the starting structure."]}, "run_times": {"this_property": ["Our DFT code, r²SCAN single point with Bader charges (28 atoms, 120 k-points): 57 s on 16 vCPUs (Intel Xeon)."]}}